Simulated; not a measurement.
{"formula": "Ag2InGa6", "space_group": "C2/m", "property": "relaxed structure and formation energy", "method": {"name": "r²SCAN", "program": "dft", "known_error": "On alloys and other crystals with few anions or none in our tests, it missed measured formation enthalpies by 0.05 eV per atom and volumes by 1.5% on average. Its competing phases and elements may have used any of our builds. Put on one zero, their energies agreed within 0.13 meV per atom in nine of ten, but about one magnetic run in fifty ended in another state."}, "notes": ["A learned potential took the relaxation's first steps, and DFT finished it. No distortion of lower symmetry was looked for, except any that an order of spins or orbitals brings, so the crystal may be unstable against one.", "The hull is built from a list of measured and predicted phases of these elements, in the same method. Most of those were relaxed by a learned potential and then loosely by DFT, which in a few left the potential's cell as it was.", "In our tests the cohesive energies of 22 transition metals missed by 0.4 eV per atom on average, and a compound carries its elements' errors in proportion.", "The states at the Fermi level are averaged over about 0.1 eV.", "A label such as Ga1 counts that element's sites, in the structure's order.", "The formation energy is relative to fcc Ag, tetragonal In and α-Ga.", "Our list of phases has no other structure of this formula, so none was compared."], "structure": {"cell": {"a": 11.299, "b": 5.412, "c": 6.136, "beta": 112.39}, "sites": [["Ag", "4i", 0.4013, 0, 0.1007], ["In", "2a", 0, 0, 0], ["Ga", "4h", 0, 0.237, 0.5], ["Ga", "8j", 0.2392, 0.2499, 0.2835]], "relaxed_in": "r²SCAN", "before_relaxation": {"source": "a calculated one from the Alexandria database", "space_group": "C2/m", "cell": {"a": 11.151, "b": 5.435, "c": 6.176, "beta": 106.18}, "sites": [["Ag", "4i", 0.401, 0, 0.1073], ["In", "2a", 0, 0, 0], ["Ga", "4h", 0, 0.2395, 0.5], ["Ga", "8j", 0.2306, 0.2518, 0.2789]]}}, "values": {"formation_energy_eV_per_atom": 0.08, "energy_above_hull_meV_per_atom": 99, "cohesive_energy_eV_per_atom": 2.72, "band_gap_eV": 0.0, "states_at_fermi_level_per_eV_per_atom": 0.33, "unenhanced_sommerfeld_coefficient_mJ_per_K2_per_mol_of_atoms": 0.77, "density_g_per_cm3": 7.17, "volume_Å3_per_atom": 19.28, "magnetic_order": "none", "dimensions_of_bonding": 3, "is_polar": false, "nearest_neighbours_Å": {"Ga–Ga": 2.57, "Ag–Ga": 2.66, "In–Ga": 2.93}, "neighbours": {"Ag": "6 Ga (2 at 2.66, 2 at 2.68 and 2 at 2.83 Å), 1 Ag at 2.93 Å and 2 In at 3.08 Å", "In": "8 Ga (4 at 2.93 and 4 at 3.33 Å) and 4 Ag at 3.08 Å", "Ga1": "4 Ga (1 at 2.57, 2 at 2.73 and 1 at 2.85 Å), 2 Ag at 2.68 Å and 2 In at 3.33 Å", "Ga2": "4 Ga (1 at 2.57, 2 at 2.71 and 1 at 2.73 Å), 2 Ag at 2.66 and 2.83 Å and 1 In at 2.93 Å"}, "lowest_mixture_of_other_formulas": [{"formula": "Ga", "share_of_atoms": 0.667}, {"formula": "Ag3In", "space_group": "Pmmn", "share_of_atoms": 0.267, "formation_energy_eV_per_atom": -0.054, "structure_is_by_analogy": true}, {"formula": "AgIn2", "space_group": "Fm-3m", "share_of_atoms": 0.067, "formation_energy_eV_per_atom": -0.066, "structure_is_by_analogy": true}], "energy_above_that_mixture_meV_per_atom": 99}, "notes_on_the_results": {"notes": ["The AgIn₂ in the mixture lies 19 meV per atom below a measured form, which is in space group I4/mcm (COD 1509415).", "No moments survive from a start with parallel spins."]}, "run_times": {"relaxation_and_ground_state": ["The learned potential PET-MAD, first guess at the structure, which DFT may not use (9 atoms): 16 s on 4 vCPUs (AMD EPYC).", "r²SCAN single point, 2 runs (9 atoms): 13 s (60 k-points, spin-polarised) and 13 s (196 k-points, light settings) on 4 vCPUs (AMD EPYC).", "r²SCAN single point, 2 runs (9 atoms): 8 s (196 k-points, spin-polarised, light settings) and 13 s (540 k-points) on 16 vCPUs (AMD EPYC).", "r²SCAN relaxation, 2 runs (9 atoms, 7 steps): 15 s (245 k-points) and 23 s (540 k-points) on 16 vCPUs (AMD EPYC).", "r²SCAN single point with band energies (9 atoms, 288 k-points, bands at 375 k-points): 15 s on 16 vCPUs (AMD EPYC).", "Together these used 23 vCPU-minutes."]}}